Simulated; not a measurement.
{"formula": "Ca2Hf3S8", "space_group": "C2/m", "property": "Bader charges", "method": {"name": "r²SCAN, with Bader's analysis of the density", "program": "our DFT code", "known_error": "In our tests on over 100 crystals, our DFT code's and VASP's mean charges of an element differed by 0.01 e in the median, and by about 0.3 e at most, in perchlorates, where our DFT code's match a calculation with all the electrons."}, "notes": ["Sites are numbered by element in the order of the structure's list, and are given only where an element's atoms differ by 0.05 e or more.", "A Bader charge is not an oxidation state: in a salt it's usually smaller, and in an alloy it also counts how the atoms share the space.", "Our own script averages the atoms' charges, and gives any maximum of the density on a bond between two like atoms of a non-metal or metalloid to those atoms.", "The values leave out spin–orbit coupling.", "The remaining notes are on the crystal's structure and ground state.", "The gap in r²SCAN is typically 20 to 30% too narrow, by our tests."], "structure": {"cell": {"a": 13.799, "b": 7.497, "c": 6.39, "beta": 108.93}, "sites": [["Ca", "4i", 0.2614, 0, 0.8394], ["Hf", "2a", 0, 0, 0], ["Hf", "4h", 0, 0.2636, 0.5], ["S", "4i", 0.1072, 0, 0.4069], ["S", "4i", 0.3875, 0, 0.5629], ["S", "8j", 0.1108, 0.2336, 0.9029]], "relaxed_in": "r²SCAN", "starting_structure": "a calculated one from the Alexandria database"}, "values": {"mean_charges_e": {"Ca": 1.56, "Hf": 2.27, "S": -1.24}, "charges_of_unlike_sites_e": {"S1": -1.26, "S2": -1.18, "S3": -1.27}, "mean_basin_volumes_Å3": {"Ca": 14.4, "Hf": 12.2, "S": 30.9}}, "ground_state": {"method": "r²SCAN", "program": "our DFT code", "energy_above_hull_meV_per_atom": 21, "magnetic_order": "none"}, "run_times": {"this_property": ["Our DFT code, r²SCAN single point with Bader charges (13 atoms, 135 k-points): 38 s on 4 vCPUs (AMD EPYC)."]}}